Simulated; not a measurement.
{"formula": "(NH4)2NaInF6", "space_group": "Fm-3m", "property": "electric field gradients and quadrupole couplings", "method": {"name": "r²SCAN", "program": "dft", "known_error": "In our tests on 74 crystals, 83 quadrupole couplings of various elements lay typically 10% from the measured ones, and within 25% four times in five, though small ones can be far off."}, "notes": ["The gradients are for atoms at rest. Vzz is the tensor's principal value of largest size. A coupling is the size of eQVzz/h, for the isotope's tabulated quadrupole moment Q (Stone, IAEA, INDC(NDS)-0833, 2021).", "Spin–orbit coupling is left out, which can move the gradients at and beside In. In our tests it moved some heavy elements' by next to nothing, and Bi's in Bi₂Se₃ by over half.", "Our tests had no ²H, and no ¹⁴N in a molecule. Where water or a CH₃, NH₃ or NH₄ group turns, a measured coupling is an average, and can be far smaller.", "The remaining notes are on the crystal's structure and ground state.", "The gap in r²SCAN is typically 20 to 30% too narrow, by our tests."], "structure": {"cell": {"a": 8.571}, "sites": [["Na", "4a", 0, 0, 0], ["In", "4b", 0.5, 0.5, 0.5], ["N", "8c", 0.25, 0.25, 0.25], ["H", "32f", 0.1812, 0.1812, 0.1812], ["F", "24e", 0.2569, 0, 0]], "relaxed_in": "r²SCAN", "starting_structure": "a calculated one from the Materials Project"}, "values": {"sites": {"Na": {"Vzz_1e21_V_per_m2": 0.0}, "In": {"Vzz_1e21_V_per_m2": 0.0}, "N": {"Vzz_1e21_V_per_m2": 0.0}, "H": {"Vzz_1e21_V_per_m2": 3.22, "asymmetry": 0.0, "Vzz_axis": "along ⟨111⟩ (towards a neighbouring N)", "isotope": "2H", "quadrupole_coupling_size_MHz": 0.222, "highest_NQR_line_MHz": 0.167}, "F": {"Vzz_1e21_V_per_m2": 7.03, "asymmetry": 0.0}}}, "ground_state": {"method": "r²SCAN", "program": "dft", "energy_above_hull_meV_per_atom": 7, "magnetic_order": "none"}, "notes_on_the_results": {"notes": ["Among the atoms of H, Vzz lies along 4 different directions."]}, "run_times": {"this_property": ["r²SCAN single point with electric field gradients (18 atoms, 6×6×6 k-mesh): 6 s on 4 vCPUs (AMD EPYC)."]}}